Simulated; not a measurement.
{"formula": "GaTe", "space_group": "C2/m", "property": "band gap under pressure", "method": {"name": "r²SCAN+rVV10, from cells of slightly less and more volume with the shape and atoms relaxed, at 0 K", "program": "dft", "known_error": "In our tests of r²SCAN on nine mostly stiff crystals without moments, the gap's dE/d ln V was on average 1.0 eV from the measured one and its dE/dP 7 meV per GPa, though a soft crystal's error per GPa can be many times that."}, "notes": ["Its molecules, chains or layers are only weakly bound to one another, so the modulus, and any slope per GPa, is rough.", "The slopes leave out spin–orbit coupling, which can change them.", "The remaining notes are on the crystal's structure and ground state.", "The gap in r²SCAN+rVV10 is typically 20 to 30% too narrow, by our tests."], "structure": {"cell": {"a": 17.595, "b": 4.084, "c": 10.542, "beta": 105.27}, "sites": [["Ga", "4i", 0.0629, 0, 0.0825], ["Ga", "4i", 0.2604, 0, 0.6987], ["Ga", "4i", 0.3623, 0, 0.5829], ["Te", "4i", 0.0409, 0, 0.3254], ["Te", "4i", 0.3395, 0, 0.3248], ["Te", "4i", 0.345, 0, 0.9481]], "relaxed_in": "r²SCAN+rVV10", "starting_structure": "a measured one from the Crystallography Open Database"}, "values": {"gap_slope_with_pressure_meV_per_GPa": -131, "gap_slope_with_log_volume_eV": 2.55, "least_direct_gap_slope_with_log_volume_eV": 2.27, "hydrostatic_bulk_modulus_GPa": 19.5}, "measured": ["Measured: bulk modulus 30 GPa (lattice constants under pressure)."], "ground_state": {"method": "r²SCAN+rVV10", "program": "dft", "energy_above_hull_meV_per_atom": 0, "band_gap_eV": 1.31, "band_gap_with_spin_orbit_eV": 1.26, "magnetic_order": "none"}, "notes_on_the_results": {"notes": ["With 2% less and more volume (steps of 0.02 in ln V), and the shape and atoms relaxed, the pressure changes by +0.43 and −0.35 GPa, which is a bulk modulus of 19.5 GPa. Each 1% of volume changes a by 0.61%, b by 0.11% and c by 0.45%, and the angles too.", "The r²SCAN+rVV10 gap changes by −50 meV when squeezed and by +52 meV when stretched, so dE/d ln V is 2.55 eV and dE/dP is −130.9 meV per GPa.", "The least direct gap changes by −44 meV when squeezed and by +47 meV when stretched, so its dE/d ln V is 2.27 eV and its dE/dP is −116.7 meV per GPa."]}, "run_times": {"this_property": ["r²SCAN+rVV10 relaxation in a fixed cell, 9 runs (12 atoms, 120 k-points): from 18 s (2 steps) to 1.9 min (6 steps) on 16 vCPUs, summing to 11 min.", "r²SCAN+rVV10 single point with band energies, 3 runs (12 atoms, 36 k-points, bands at 39 k-points): 14 to 21 s each on 16 vCPUs, summing to 53 s.", "Together these used 3.1 vCPU-hours."]}}